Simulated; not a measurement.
{"formula": "TiMn3Rh4", "space_group": "P4/mmm", "property": "electric field gradients and quadrupole couplings", "method": {"name": "r²SCAN", "program": "dft", "known_error": "In our tests on 74 crystals, none a known magnet or with a U, 83 quadrupole couplings lay typically 10% from the measured ones, but small ones can be far off, and in four salts with nearly degenerate d orbitals Fe's Mössbauer splittings were mostly 1.6 to 3 times too large."}, "notes": ["The gradients are for atoms at rest. Vzz is the tensor's principal value of largest size. A coupling is the size of eQVzz/h, for the isotope's tabulated quadrupole moment Q (Stone, IAEA, INDC(NDS)-0833, 2021). A site's number counts its element's sites in the structure's order.", "The gradients are those of the magnetic state, whose order, uneven filling of the orbitals or slight distortion can give a site a gradient or an asymmetry that the structure's symmetry forbids. Where it makes a site's atoms differ, the largest is given. An NQR line leaves out the hyperfine field of that order, which would split it.", "The remaining notes are on the crystal's structure and ground state.", "r²SCAN can give a metal moments that are too large, or that the real one lacks, and can choose the wrong order.", "r²SCAN's large moments on Mn made several metals' volumes over 5% too large in our tests."], "caution": "Some of these results are doubtful; see the notes after them.", "structure": {"cell": {"a": 3.075, "c": 12.02}, "sites": [["Ti", "1a", 0, 0, 0], ["Mn", "1b", 0, 0, 0.5], ["Mn", "2g", 0, 0, 0.2548], ["Rh", "2h", 0.5, 0.5, 0.1207], ["Rh", "2h", 0.5, 0.5, 0.3756]], "relaxed_in": "r²SCAN", "starting_structure": "a calculated one from the Alexandria database"}, "values": {"sites": {"Ti": {"Vzz_1e21_V_per_m2": 1.46, "asymmetry": 0.0, "isotope": "49Ti", "quadrupole_coupling_size_MHz": 8.71, "highest_NQR_line_MHz": 1.87}, "Mn1": {"Vzz_1e21_V_per_m2": -0.84, "asymmetry": 0.0, "Vzz_axis": "along c (towards a neighbouring Mn)", "isotope": "55Mn", "quadrupole_coupling_size_MHz": 6.74, "highest_NQR_line_MHz": 2.02}, "Mn2": {"Vzz_1e21_V_per_m2": -0.1, "asymmetry": 0.0, "Vzz_axis": "along c", "isotope": "55Mn", "quadrupole_coupling_size_MHz": 0.797, "highest_NQR_line_MHz": 0.239}, "Rh1": {"Vzz_1e21_V_per_m2": -3.71, "asymmetry": 0.0}, "Rh2": {"Vzz_1e21_V_per_m2": 0.53, "asymmetry": 0.0}}}, "ground_state": {"method": "r²SCAN", "program": "dft", "energy_above_hull_meV_per_atom": 27, "magnetic_order": "antiferromagnetic"}, "notes_on_the_results": {"notes": ["At Mn2, a coarser mesh of k-points changes the gradient by 6%.", "By Löwdin's projections, Mn1's d orbitals hold 5.51 electrons, and dxy + dx²−y² − (dxz + dyz)/2 − dz² is −0.02, with z along the axis of Vzz; Mn2's d orbitals hold 5.50 electrons, and dxy + dx²−y² − (dxz + dyz)/2 − dz² is −0.01, with z along the axis of Vzz. These counts move charge from anions to cations, so they compare only between sites with like neighbours, and to about 0.03 electron. A positive imbalance makes Vzz more positive, but uneven p orbitals, which aren't counted, often outweigh it.", "At Ti, Rh1 and Rh2, a coarser mesh of k-points may change the gradient by up to a quarter, or by 0.04 × 10²¹ V/m² where it is small."]}, "run_times": {"this_property": ["r²SCAN single point with electric field gradients, 2 runs (16 atoms, spin-polarised): 26 s (392 k-points) and 40 s (900 k-points) on 16 vCPUs (AMD EPYC).", "r²SCAN single point (16 atoms, 392 k-points, spin-polarised): 34 s on 16 vCPUs (AMD EPYC).", "Together these used 27 vCPU-minutes."]}}